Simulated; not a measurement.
{"formula": "TlGdSeS", "space_group": "R3m", "property": "refractive index and optical absorption", "method": {"name": "r²SCAN+rVV10 by independent particles, moved to HSE06's gap, without excitons, local fields, phonons or spin–orbit coupling", "program": "dft", "known_error": "We have no test on magnets, and in our tests on 54 other crystals with direct gaps over 1.2 eV, it missed the refractive index measured below the gap by 3% on average."}, "notes": ["In a magnet one shift for all transitions is crude, and those within an ion's own shell, which colour many such crystals, are missing. If p, d or f levels of Tl form a band edge, spin–orbit coupling mixes them, which can brighten a weak or forbidden transition, though not one that parity forbids. r²SCAN+rVV10 misplaces the f levels of Gd, so the transitions from or to them are unreliable.", "Spin–orbit coupling, which is left out, narrows the band gap by an estimated 0.08 eV, and may move the onsets by as much.", "The onsets share the error of HSE06's gap. In our tests on 150 semiconductors to which it gave 1 to 4 eV, HSE06 missed the measured gap by 0.3 eV on average, and was up to about 1 eV too narrow in ionic ones.", "The remaining notes are on the crystal's structure and ground state.", "The gap in r²SCAN+rVV10 is typically 20 to 30% too narrow, by our tests.", "r²SCAN+rVV10 can choose the wrong magnetic order, or give one to a crystal that really has none."], "caution": "Some of these results are doubtful; see the notes after them.", "structure": {"cell": {"a": 4.11, "c": 22.699}, "sites": [["Tl", "3a", 0, 0, 0], ["Gd", "3a", 0, 0, 0.4964], ["Se", "3a", 0, 0, 0.2364], ["S", "3a", 0, 0, 0.7668]], "relaxed_in": "r²SCAN+rVV10", "starting_structure": "a calculated one from the Open Quantum Materials Database"}, "values": {"refractive_index_at_long_wavelengths": 2.67, "electronic_permittivity": 7.15, "refractive_index_at_589_nm": 2.9, "refractive_index_at_589_nm_by_polarisation": {"across c": 2.88, "along c": 2.95}, "birefringence_at_long_wavelengths": 0.062, "birefringence_at_589_nm": 0.073, "abbe_number": null, "onset_of_direct_absorption_at_1_per_μm_eV": 2.93, "onset_above_band_gap_eV": 0.9, "onset_of_direct_absorption_at_10_per_μm_eV": 3.38, "direct_absorption_at_589_nm_per_μm": 0.0077, "efficiency_of_an_ideal_solar_cell_0.5_μm_thick_by_direct_absorption_percent": 5.2}, "ground_state": {"method": "r²SCAN+rVV10", "program": "dft", "energy_above_hull_meV_per_atom": 2, "magnetic_order": "antiferromagnetic"}, "notes_on_the_results": {"notes": ["Every transition is moved up by 0.35 eV, which makes the least direct gap 2.03 eV, as in HSE06. That is also its band gap.", "The transition across r²SCAN+rVV10's least direct gap is forbidden or nearly so: its Kane energy 2|p|²/m is under 0.01 eV. The first transition at that point whose mean Kane energy is 1 eV or more lies 1.01 eV higher.", "Direct absorption that is under 1 per μm, but can still matter in a thick piece, begins at the least direct gap of 2.03 eV.", "The polarisations' onsets lie close together: their spread, from where one reaches 1 per μm to where all do, is 0.04 eV.", "Up to 9 eV, the mean ε₂, smoothed by 0.1 eV, has a peak of 14 at 5.2 eV.", "Light of 589 nm lies above the direct gap, so the index there is the real part of a complex one, which we haven't tested and which can change fast with the wavelength. The mean index rises by 0.2157 from 656 to 486 nm, for an Abbe number of 8.8, which doesn't count, since the crystal absorbs at or near those wavelengths.", "Sunlight (AM1.5G) offers 14.0 mA/cm² above the band gap of 2.03 eV, of which a film 500 nm thick on a mirror, with no reflection at its front, absorbs 3.4. With only the radiative loss of a perfect absorber with that gap, a film's efficiency would be 5.2%.", "The order of its spins splits polarisations that the given structure makes alike, so the spread of the onsets is unsure, and the birefringence may owe something to that order."]}, "run_times": {"this_property": ["HSE06 single point with band energies (8 atoms, 36 k-points, bands at 5 k-points, spin-polarised): 60 s on 16 vCPUs (Intel Xeon).", "PBEsol+U single point (8 atoms, 12 k-points, spin-polarised): 6 s on 4 vCPUs (Intel Xeon).", "HSE06 single point (8 atoms, 36 k-points, spin-polarised): 11 s on 16 vCPUs (AMD EPYC).", "r²SCAN+rVV10 single point with independent-particle optics (8 atoms, 196 k-points, 117 bands, k·p interpolation between the k-points, spin-polarised): 45 s on 16 vCPUs (AMD EPYC).", "r²SCAN+rVV10 single point with independent-particle optics (8 atoms, 196 k-points, 1 k-point for the optics, 40 empty bands, spin-polarised): 54 s on 16 vCPUs (Intel Xeon).", "Together these used 46 vCPU-minutes."]}}